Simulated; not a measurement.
{"formula": "YRu2Zn20", "space_group": "Fd-3m", "property": "orbital make-up of the electronic states", "method": {"name": "r²SCAN, with Löwdin's projections of the states", "program": "our DFT code", "known_error": "In our tests on 61 crystals, our DFT code and VASP agreed within 0.05 eV on a centre and 1 point on a share nine times in ten, but another choice of orbitals often changes a share by 10 to 60% of itself, and typically moves a centre by 0.1 eV, or by 0.3 for an early metal's d and 0.7 for a metal's p."}, "notes": ["Our DFT code projects the states on free atoms' orbitals, made orthogonal by Löwdin's method, and our own script averages over energy, so counts and shares are approximate.", "A shell's centre is the mean energy of the middle 80% of its filled states, over all its element's atoms, and its marks are the means around their 10% and 90% points. Its count includes its share of the bonds, so a formally empty shell has one too.", "In our tests against measurement (in arXiv:1505.05245 and arXiv:2007.11150), r²SCAN put the d states of Zn and Cd 1.6 to 3.2 eV too high.", "Energies are from the Fermi level, and states are counted down to −12 eV, or −17 for Y 4d and Zn 3d. A shell may have gaps between its marks, so its centre is a mean and needn't be a level. Weight in a distant band can pull a mark far out, and the centre too.", "Densities of states are of both spins, and are converged to about 5%, except beside narrow peaks and in dips. Those at the Fermi level are averaged over about 0.1 eV, so beside a steep edge they take in its tail.", "The d shell of Y is wide enough to take in part of the neighbours' states, so its weight in the filled states and at the Fermi level can be too high."], "caution": "Some of these results are doubtful; see the notes after them.", "structure": {"origin_choice": 2, "cell": {"a": 14.063}, "sites": [["Y", "8a", 0.125, 0.125, 0.125], ["Ru", "16d", 0.5, 0.5, 0.5], ["Zn", "16c", 0, 0, 0], ["Zn", "48f", 0.4882, 0.125, 0.125], ["Zn", "96g", 0.0592, 0.0592, 0.3253]], "relaxed_in": "r²SCAN", "starting_structure": "a calculated one from the Materials Project"}, "values": {"filled_shells": {"Y 4d": {"electrons_per_atom": 3.4, "centre_eV": -1.78, "lower_mark_eV": -6.1, "upper_mark_eV": -0.3}, "Ru 4d": {"electrons_per_atom": 8.1, "centre_eV": -2.23, "lower_mark_eV": -5.5, "upper_mark_eV": -1.0}, "Zn 3d": {"electrons_per_atom": 10.0, "centre_eV": -7.34, "lower_mark_eV": -7.9, "upper_mark_eV": -6.8}}, "states_at_the_fermi_level_per_eV_per_atom": 0.3, "mean_states_per_eV_per_atom_in_ranges_from_the_fermi_level": {"−1.5 to 0 eV": 0.38, "−0.3 to 0 eV": 0.36, "0 to 0.3 eV": 0.22, "0 to 1.5 eV": 0.23}, "shares_at_the_fermi_level_percent": {"Ru 4d": 17, "Y 4d": 10, "Zn 3d": 2, "the rest": 70}, "states_at_the_fermi_level_per_eV_per_atom_of_its_element": {"Y 4d": 0.69, "Ru 4d": 0.6, "Zn 3d": 0.008}}, "ground_state": {"method": "r²SCAN", "program": "our DFT code", "energy_above_hull_meV_per_atom": 8, "magnetic_order": "none"}, "notes_on_the_results": {"notes": ["Within 1.5 eV of the Fermi level the density of states, per eV and atom and averaged over about 0.1 eV, is highest (0.60) at the lower end of that range. Within 1.5 eV of the Fermi level it is lowest (0.16) at +0.85 eV.", "The rest of the states lies in shells that aren't named, such as most elements' outer s, or in no orbital, as between the atoms. At the Fermi level it is so large that the named shells are a poor description. Most metals' empty p shells aren't projected on, so their neighbours' counts and shares take in part of that weight."]}, "run_times": {"this_property": ["Our DFT code, r²SCAN single point with density of states (46 atoms, 5×5×5 k-mesh, 8×8×8 k-mesh for the density of states): 1.9 min on 16 vCPUs (Intel Xeon)."]}}